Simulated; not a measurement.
{"formula": "Sn2Te5", "space_group": "C2/m", "property": "band gap under pressure", "method": {"name": "r²SCAN+rVV10, from cells of slightly less and more volume with the shape and atoms relaxed, at 0 K", "program": "dft", "known_error": "In our tests of r²SCAN on nine mostly stiff crystals without moments, the gap's dE/d ln V was on average 1.0 eV from the measured one and its dE/dP 7 meV per GPa, though a soft crystal's error per GPa can be many times that."}, "notes": ["Its molecules, chains or layers are only weakly bound to one another, so the modulus, and any slope per GPa, is rough.", "The slopes leave out spin–orbit coupling, which can change them."], "caution": "The crystal's structure or ground state is in some doubt; see the notes after the results.", "structure": {"cell": {"a": 14.419, "b": 4.288, "c": 9.673, "beta": 124.97}, "sites": [["Sn", "4i", 0.3779, 0, 0.6386], ["Te", "2a", 0, 0, 0], ["Te", "4i", 0.1191, 0, 0.5709], ["Te", "4i", 0.3899, 0, 0.0872]], "relaxed_in": "r²SCAN+rVV10", "starting_structure": "a calculated one from the Alexandria database"}, "values": {"gap_slope_with_pressure_meV_per_GPa": -357, "gap_slope_with_log_volume_eV": 7.05, "least_direct_gap_slope_with_log_volume_eV": 2.18, "hydrostatic_bulk_modulus_GPa": 19.8}, "ground_state": {"method": "r²SCAN+rVV10", "program": "dft", "energy_above_hull_meV_per_atom": 74, "band_gap_eV": 0.17, "band_gap_with_spin_orbit_eV": 0.12, "magnetic_order": "none"}, "notes_on_the_results": {"notes": ["With 1% less and more volume (steps of 0.01 in ln V), and the shape and atoms relaxed, the pressure changes by +0.20 and −0.19 GPa, which is a bulk modulus of 19.8 GPa. Each 1% of volume changes a by 0.31%, b by 0.16% and c by 0.49%, and the angles too.", "The r²SCAN+rVV10 gap changes by −71 meV when squeezed and by +70 meV when stretched, so dE/d ln V is 7.05 eV and dE/dP is −356.6 meV per GPa.", "The least direct gap changes by −22 meV when squeezed and by +22 meV when stretched, so its dE/d ln V is 2.18 eV and its dE/dP is −110.4 meV per GPa.", "The remaining notes are on the crystal's structure and ground state.", "In r²SCAN+rVV10, a gap as narrow as this crystal's is often half the real one, or less."]}, "run_times": {"this_property": ["r²SCAN+rVV10 relaxation in a fixed cell, 9 runs (7 atoms, 180 k-points): from 7 s (1 step) to 23 s (6 steps) on 16 vCPUs (AMD EPYC), summing to 2.0 min.", "r²SCAN+rVV10 single point with band energies, 3 runs (7 atoms, 108 k-points, bands at 169 k-points): 10 to 14 s each on 16 vCPUs (AMD EPYC), summing to 35 s.", "Together these used 42 vCPU-minutes."]}}